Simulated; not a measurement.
{"material": "amorphous SiO₂/largely crystalline HfO₂ with an oxide layer of 50% Bi and 50% Rb", "family": "dipole layers between amorphous silica and largely crystalline hafnia", "design": {"dopant": "Rb", "codopant": "Bi", "share": 50}, "added_cations_1e14_per_cm2": {"Bi": 3.63, "Rb": 3.63}, "method": "Learned potentials made this structure. NEP89 quenched the two films, and PET-MAD relaxed them, and then, with every mass set to 25 u, melted the middle of the stack at 5000 K, held it at 3200 K for 4.5 ps, cooled it to 1400 K in 9 ps and then to 100 K, and relaxed it. r²SCAN at 500 eV (PAW, Γ point, dipole correction) then relaxed it for up to 12 steps, towards 0.12 eV/Å. Atoms tagged 0 stayed where the potentials put them, and those tagged 2 moved as one body. The undoped stacks' and crystalline oxides' values were calculated beforehand in the DFT code, with the same PAW files. A threshold shift is the vacuum step of a blank, which is the same stack with a layer of HfO₂, less this stack's.", "check_against_measurements": "This method missed its check: for six elements, differences between mean shifts were 0.32 V off, where 0.25 was allowed and predicting no change gives 0.44. That supports a large change's direction, and not its size. The other quantities are unchecked. No measured shift was compared for Bi. No measured shift was compared for Rb.", "limits": "There is no silicon channel, gate metal or fixed charge, and the layer was put at the interface by hand. The potentials have no explicit long-range electrostatics. PET-MAD's energies favour large dipoles more than r²SCAN's do, so it probably exaggerates differences between layers. The slab's free faces can set its gap. The melt's height is fixed by an assumed volume for each oxide, which the added thickness mostly repeats.", "note": "This is one small glass. Its step scatters from glass to glass by 0.6 to 1.2 V, depending on the layer, so only the mean of many is a prediction. A state's shares are as the DFT code divides it among the atoms, and another division would give other shares.", "zero_of_the_shifts": "The blank only adds HfO₂ to HfO₂, which should shift nothing, yet its vacuum step lies 0.26 ± 0.05 V from that of the stack with no layer, for an unknown cause. So the zero of these shifts is unsure by about that much, and those from the blank were mostly more negative than the measured ones.", "threshold_shift_of_all_cells_V": {"mean": -1.422, "standard_error": 0.084, "cells": 125, "mean_from_the_stack_with_no_layer": -1.171}, "r2SCAN": {"vacuum_step_hafnia_less_silica_eV": -0.561, "slab_gap_eV": 3.306, "highest_filled_state_shares": {"O": 0.8, "Si": 0.0, "Hf": 0.05, "Rb": 0.0, "Bi": 0.14}, "lowest_empty_state_shares": {"O": 0.39, "Si": 0.02, "Hf": 0.02, "Rb": 0.08, "Bi": 0.5}, "threshold_shift_V": -1.296, "largest_force_left_eV_per_angstrom": 0.685, "dopants": {"Bi": {"effective_coordination_number": 3.45, "oxygen_bond_angstrom": 2.169, "share_of_its_oxygens_on_Si": 0.21, "share_of_its_oxygens_on_Hf": 0.71}, "Rb": {"effective_coordination_number": 5.81, "oxygen_bond_angstrom": 3.003, "share_of_its_oxygens_on_Si": 0.57, "share_of_its_oxygens_on_Hf": 0.38}}, "Si_O_Si_bridges": 45, "oxygens_on_one_Si": 6, "O_O_bonds": 0}, "structure_from_the_learned_potentials": {"cell_angstrom": [10.5, 10.5, 30.0], "elements": "O O Si O Si O O O O O Si Si O O O O O O O Si O O Si O O O O O Si O O O O Si O Si O Si O O Si O O O Si O O O Si O Si Si Si Si Si O O O O O O O O O Si Si Si Si O Si O Si Hf O O O Hf Hf O O O O O O Hf Hf O O O O O O O O O O O O O O O Hf Hf O O Hf Hf O O Hf Hf O O O Hf O O Hf Hf Hf O Hf O O O O O Hf O O Hf Hf O Hf O O O O Hf Hf O O Hf Hf Rb O O Bi Bi O Rb O Rb Bi O O O O Bi Rb", "tags": "0001001101111000001110110011010100000101011001001011111111001111100000001122122121212221211112212222221121111222212211221121211222112111121211121111111111111111", "positions_angstrom": [[3.497, 2.172, 6.45], [4.709, 10.22, 8.777], [0.591, 2.062, 8.812], [7.364, 2.533, 9.559], [2.102, 1.363, 6.46], [1.678, 7.81, 5.352], [0.703, 2.12, 10.423], [4.267, 1.633, 13.844], [9.574, 1.588, 8.468], [8.729, 0.7, 10.766], [5.996, 3.381, 9.39], [10.427, 5.819, 12.03], [5.221, 3.632, 10.786], [1.025, 2.388, 5.794], [9.637, 4.157, 6.543], [4.038, 8.484, 6.004], [7.383, 0.137, 8.419], [5.687, 0.768, 6.61], [6.557, 9.978, 10.801], [2.736, 2.251, 13.967], [10.379, 6.03, 10.387], [10.448, 8.305, 9.085], [4.994, 9.906, 10.387], [6.558, 5.621, 11.227], [1.365, 6.654, 7.732], [8.922, 6.267, 8.163], [8.256, 7.517, 10.406], [2.284, 7.78, 10.017], [2.509, 8.99, 6.11], [8.131, 9.834, 12.996], [2.26, 10.498, 5.584], [3.959, 5.865, 10.727], [4.19, 7.248, 8.38], [8.236, 1.189, 9.287], [9.948, 6.637, 5.817], [6.011, 10.142, 7.751], [7.526, 5.428, 6.123], [3.819, 7.246, 9.953], [5.747, 3.474, 6.524], [4.286, 0.345, 11.527], [4.978, 2.168, 7.064], [8.806, 5.969, 12.506], [0.27, 4.22, 12.134], [4.911, 2.234, 8.707], [9.001, 5.64, 6.671], [6.723, 7.708, 12.568], [5.216, 6.1, 6.484], [1.629, 1.094, 8.008], [0.665, 2.68, 11.962], [0.963, 3.523, 8.171], [6.933, 8.863, 13.66], [9.488, 7.008, 9.47], [5.141, 0.691, 12.894], [5.086, 5.052, 11.591], [7.62, 6.718, 11.682], [4.77, 5.03, 13.157], [1.877, 1.112, 14.777], [2.188, 2.404, 12.454], [6.573, 4.87, 8.577], [2.074, 9.091, 7.662], [7.42, 8.175, 14.988], [4.635, 8.381, 10.724], [10.175, 1.782, 12.912], [6.588, 1.388, 12.502], [7.569, 0.274, 11.794], [6.244, 4.941, 6.97], [4.938, 7.596, 7.012], [1.471, 7.997, 8.658], [6.199, 8.6, 7.284], [1.042, 6.544, 6.133], [1.518, 5.007, 5.85], [0.704, 3.779, 6.569], [10.167, 7.433, 20.94], [4.724, 0.524, 21.066], [6.414, 6.48, 22.833], [9.914, 3.957, 22.643], [6.449, 2.044, 20.573], [8.164, 5.364, 23.125], [8.16, 9.244, 24.579], [6.776, 8.676, 19.696], [6.414, 3.955, 22.641], [4.666, 2.956, 20.548], [2.914, 6.479, 22.835], [3.02, 2.763, 18.522], [4.664, 5.365, 23.125], [1.162, 0.117, 23.111], [8.167, 6.805, 24.645], [10.046, 3.111, 15.762], [9.913, 1.236, 22.825], [2.272, 6.128, 15.951], [9.754, 3.268, 18.906], [1.476, 8.275, 20.404], [1.248, 2.884, 20.681], [4.661, 9.245, 24.583], [4.664, 6.804, 24.648], [4.981, 4.307, 16.323], [6.411, 9.208, 22.63], [4.662, 3.991, 24.594], [9.914, 6.482, 22.823], [4.662, 1.549, 24.64], [9.914, 9.211, 22.628], [6.415, 7.954, 24.216], [3.888, 5.261, 15.042], [6.534, 5.958, 19.019], [2.914, 9.205, 22.629], [8.128, 4.581, 19.25], [10.014, 1.992, 20.541], [1.019, 0.382, 20.964], [4.453, 8.135, 20.548], [1.163, 5.365, 23.124], [9.914, 7.952, 24.21], [1.164, 3.991, 24.596], [1.163, 1.548, 24.642], [6.633, 3.319, 18.812], [2.914, 7.954, 24.216], [2.913, 1.232, 22.824], [1.029, 5.916, 21.002], [4.895, 9.777, 19.496], [9.914, 2.698, 24.223], [6.413, 2.698, 24.221], [2.979, 0.111, 19.147], [1.061, 9.804, 19.141], [8.162, 3.991, 24.598], [8.202, 3.126, 20.79], [2.912, 3.955, 22.64], [8.342, 6.172, 20.881], [6.35, 0.686, 19.039], [4.662, 0.116, 23.109], [1.159, 6.804, 24.645], [6.413, 1.232, 22.827], [8.189, 10.054, 19.049], [2.928, 1.908, 20.345], [8.163, 1.549, 24.644], [2.91, 6.794, 20.604], [4.64, 5.706, 21.033], [10.001, 0.637, 18.852], [3.047, 6.427, 18.675], [1.162, 9.244, 24.582], [3.078, 7.578, 17.061], [8.163, 0.118, 23.11], [8.198, 0.536, 20.965], [9.622, 8.588, 19.437], [6.268, 6.991, 20.646], [2.913, 2.698, 24.219], [10.244, 7.427, 15.45], [1.585, 8.865, 17.388], [7.741, 9.576, 17.218], [0.403, 4.172, 17.417], [6.544, 7.808, 16.936], [4.63, 7.101, 15.735], [0.845, 9.478, 11.848], [5.59, 9.83, 13.711], [7.564, 4.424, 14.873], [10.291, 1.244, 14.953], [9.132, 5.369, 17.607], [4.69, 8.884, 17.63], [2.726, 3.608, 14.768], [0.763, 6.849, 12.848], [4.611, 4.274, 18.567], [4.371, 1.183, 16.64]]}, "structure_after_r2SCAN": {"cell_angstrom": [10.5, 10.5, 30.0], "elements": "O O Si O Si O O O O O Si Si O O O O O O O Si O O Si O O O O O Si O O O O Si O Si O Si O O Si O O O Si O O O Si O Si Si Si Si Si O O O O O O O O O Si Si Si Si O Si O Si Hf O O O Hf Hf O O O O O O Hf Hf O O O O O O O O O O O O O O O Hf Hf O O Hf Hf O O Hf Hf O O O Hf O O Hf Hf Hf O Hf O O O O O Hf O O Hf Hf O Hf O O O O Hf Hf O O Hf Hf Rb O O Bi Bi O Rb O Rb Bi O O O O Bi Rb", "tags": "0001001101111000001110110011010100000101011001001011111111001111100000001122122121212221211112212222221121111222212211221121211222112111121211121111111111111111", "positions_angstrom": [[3.497, 2.172, 6.45], [4.709, 10.22, 8.777], [0.591, 2.062, 8.812], [7.372, 2.533, 9.549], [2.102, 1.363, 6.46], [1.678, 7.81, 5.352], [0.765, 2.095, 10.417], [4.439, 1.802, 13.737], [9.574, 1.588, 8.468], [8.777, 0.675, 10.722], [6.011, 3.382, 9.37], [10.342, 5.696, 12.024], [5.297, 3.686, 10.771], [1.025, 2.388, 5.794], [9.637, 4.157, 6.543], [4.038, 8.484, 6.004], [7.383, 0.137, 8.419], [5.687, 0.768, 6.61], [6.578, 9.942, 10.78], [2.88, 2.272, 13.957], [10.384, 6.001, 10.388], [10.448, 8.305, 9.085], [5.006, 9.901, 10.379], [6.385, 5.924, 11.124], [1.365, 6.654, 7.732], [8.922, 6.267, 8.163], [8.324, 7.56, 10.492], [2.281, 7.791, 10.014], [2.509, 8.99, 6.11], [8.189, 9.913, 12.946], [2.26, 10.498, 5.584], [3.862, 5.851, 10.736], [4.19, 7.248, 8.38], [8.236, 1.189, 9.287], [9.948, 6.637, 5.817], [6.011, 10.142, 7.751], [7.526, 5.428, 6.123], [3.814, 7.246, 9.961], [5.747, 3.474, 6.524], [4.317, 0.428, 11.442], [4.978, 2.168, 7.064], [8.7, 5.74, 12.397], [0.194, 4.108, 12.123], [4.911, 2.234, 8.707], [9.001, 5.64, 6.671], [6.936, 7.692, 12.862], [5.216, 6.1, 6.484], [1.629, 1.094, 8.008], [0.723, 2.607, 11.975], [0.963, 3.523, 8.171], [6.994, 9.051, 13.729], [9.492, 7.001, 9.491], [5.208, 0.808, 12.77], [5.065, 5.095, 11.557], [7.608, 6.752, 11.735], [4.854, 4.955, 13.119], [2.162, 0.993, 14.696], [2.254, 2.508, 12.486], [6.573, 4.87, 8.577], [2.074, 9.091, 7.662], [7.431, 8.928, 15.235], [4.628, 8.383, 10.744], [10.33, 1.617, 12.913], [6.658, 1.462, 12.348], [7.601, 0.283, 11.729], [6.244, 4.941, 6.97], [4.938, 7.596, 7.012], [1.471, 7.997, 8.658], [6.199, 8.6, 7.284], [1.042, 6.544, 6.133], [1.518, 5.007, 5.85], [0.704, 3.779, 6.569], [11.422, 7.144, 20.976], [6.006, 0.253, 21.087], [7.676, 6.197, 22.858], [11.176, 3.674, 22.668], [7.676, 1.779, 20.564], [9.426, 5.082, 23.15], [9.421, 8.961, 24.604], [8.002, 8.403, 19.629], [7.676, 3.673, 22.666], [5.892, 2.691, 20.568], [4.175, 6.196, 22.859], [4.203, 2.424, 18.588], [5.925, 5.083, 23.15], [2.424, -0.166, 23.136], [9.429, 6.522, 24.67], [10.405, 2.717, 15.848], [11.175, 0.954, 22.85], [3.012, 5.921, 16.208], [11.026, 3.149, 18.996], [2.72, 8.006, 20.42], [2.49, 2.624, 20.781], [5.923, 8.962, 24.608], [5.925, 6.521, 24.673], [5.568, 3.792, 16.206], [7.672, 8.925, 22.654], [5.924, 3.708, 24.619], [11.176, 6.199, 22.848], [5.923, 1.266, 24.664], [11.176, 8.928, 22.652], [7.676, 7.672, 24.24], [4.442, 4.947, 15.13], [7.724, 5.721, 19.023], [4.175, 8.923, 22.654], [9.286, 4.332, 19.242], [11.238, 1.799, 20.585], [2.292, 0.142, 20.998], [5.709, 7.898, 20.559], [2.424, 5.082, 23.149], [11.176, 7.67, 24.235], [2.426, 3.708, 24.621], [2.425, 1.266, 24.667], [7.839, 3.034, 18.785], [4.175, 7.671, 24.241], [4.174, 0.949, 22.848], [2.302, 5.657, 21.055], [6.129, 9.54, 19.499], [11.175, 2.415, 24.248], [7.675, 2.415, 24.246], [4.215, -0.166, 19.21], [2.268, 9.563, 19.22], [9.424, 3.708, 24.622], [9.391, 2.88, 20.804], [4.173, 3.672, 22.665], [9.589, 5.916, 20.876], [7.618, 0.402, 19.014], [5.923, -0.167, 23.134], [2.42, 6.521, 24.67], [7.675, 0.949, 22.852], [9.443, 9.801, 19.077], [4.144, 1.613, 20.437], [9.425, 1.266, 24.668], [4.173, 6.553, 20.67], [5.898, 5.461, 21.071], [11.222, 0.435, 18.891], [4.284, 6.127, 18.752], [2.424, 8.961, 24.606], [4.161, 7.274, 17.156], [9.425, -0.164, 23.135], [9.444, 0.262, 20.983], [10.883, 8.376, 19.528], [7.5, 6.732, 20.653], [4.175, 2.415, 24.244], [11.225, 7.357, 15.726], [2.802, 8.718, 17.422], [9.204, 9.129, 17.225], [1.275, 3.825, 17.129], [7.698, 7.668, 16.942], [5.462, 6.619, 15.747], [0.617, 9.302, 11.861], [5.603, 9.933, 13.577], [8.164, 4.314, 15.052], [10.572, 0.93, 14.932], [10.132, 5.094, 17.497], [5.869, 8.564, 17.662], [2.878, 3.564, 14.87], [0.596, 6.722, 12.934], [5.721, 3.908, 18.507], [4.691, 0.714, 16.468]]}, "run_times": ["melt and quench of 2 cells with the learned potential PET-MAD, 64 runs (160 atoms): 1,852 to 6,949 s each on 4 vCPUs (AMD EPYC, Intel Xeon).", "r²SCAN relaxation, 125 runs (160 atoms): 99 to 931 s each on 16 vCPUs (AMD EPYC, Intel Xeon).", "HSE06 single point, 3 runs (160 atoms): 389 to 431 s each on 16 vCPUs (AMD EPYC)."]}